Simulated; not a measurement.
{"formula": "ScCoAs2", "space_group": "P4/nmm", "property": "magnetocrystalline anisotropy and orbital moments", "method": {"name": "r²SCAN with spin–orbit coupling, in the projected form, by second variation, summed by tetrahedra", "program": "dft", "known_error": "On 20 ferromagnetic metals in our tests, given their measured structures and orders, it had the measured easy direction for 16 and the anisotropy constant within a factor of two for 10, but another order can reverse its sign. r²SCAN has no unique form for spins that can tilt. On 60 random magnets with small cells, in the DFT code but with smearing, older PAW data and coarser k-meshes, the spin–orbit part in its multicollinear form, which we trust less, differed from the projected form's by a median of 21%, and had the other sign for 6. In the projected form, second variation came within 10% of self-consistent runs for 56 of the 58 of those that had both."}, "notes": ["The anisotropy is for 0 K, and includes the dipolar energy. We haven't tested the orbital moments against measurements.", "The remaining notes are on the crystal's structure and ground state.", "r²SCAN puts the magnetic metals Cr, Fe and Co too low in energy beside many of their compounds, so one that has been made can seem unstable, most of all where that element is among its competing phases.", "r²SCAN can give a metal moments that are too large, or that the real one lacks, and can choose the wrong order."], "caution": "The crystal's structure or ground state is in some doubt; see the notes after the results.", "structure": {"origin_choice": 2, "cell": {"a": 3.829, "c": 8.891}, "sites": [["Sc", "2c", 0.25, 0.25, 0.2609], ["Co", "2a", 0.75, 0.25, 0], ["As", "2b", 0.75, 0.25, 0.5], ["As", "2c", 0.25, 0.25, 0.8536]], "relaxed_in": "r²SCAN", "starting_structure": "a calculated one from the Alexandria database"}, "values": {"anisotropy_constant_MJ_per_m3": -0.14, "anisotropy_energy_meV_per_magnetic_atom": -0.058, "easy_plane_at_right_angles_to": "c", "direction_is_clear_of_the_k_point_error": true, "spin_magnetisation_T": 0.11, "orbital_moments_μB": {"spins along c": {"Co": 0.022}, "spins along a": {"Co": 0.016}}}, "ground_state": {"method": "r²SCAN", "program": "dft", "energy_above_hull_meV_per_atom": 134, "magnetic_order": "ferromagnetic", "kind_of_order_is_decided_in_this_method": false}, "notes_on_the_results": {"notes": ["Spin–orbit coupling is added to the collinear state by second variation. In r²SCAN the spin moments within atomic spheres are Co 0.69 μB.", "The spins lie in the plane at right angles to c. Along c they cost 0.058 meV per magnetic atom more, so K = −0.142 MJ/m³, to within about 0.010 from the k-points and how they are summed.", "In meV per magnetic atom, the energy along a less that along c is made of −0.052 from spin–orbit coupling in second variation with smearing, −0.001 from removing the smearing and −0.005 from the dipolar fields between the atoms (without a sample's shape). Half the change in each element's spin–orbit energy is Sc −0.006, Co −0.076, As +0.031. That splits what two elements cause together equally between them, and would add up to the first part if second order were exact.", "Orbital moments are means over a site's atoms, projected on orthogonalised (Löwdin) atomic orbitals, in second variation, and positive where parallel to the atom's spin.", "The anisotropy field 2|K|/M would be 3.16 T, but no field, magnetic hardness or energy product is given as a value where μ₀M is under 0.2 T.", "The dipolar part is summed over the spin density of the run without spin–orbit coupling. It leaves out each atom's field on itself, taking an atom to be all the points that lie nearest to it.", "In its projected form, r²SCAN sees the spin density only along the direction that is being tested, so a tilt of the spins away from that direction has no exchange field.", "The finest k-mesh has 3,456 points. The directions' energies are summed on it by tetrahedra, which have no smearing but converge more slowly with the k-mesh. The density, the spin and orbital moments and the elements' shares have a Gaussian smearing of 0.1 eV. The PAW data and the cutoff, of 561 eV, are the defaults of the DFT code.", "The remaining notes are on the crystal's structure and ground state.", "The magnetic order is undecided, since the lowest states are too close to rank with confidence."]}, "run_times": {"this_property": ["r²SCAN single point (8 atoms, 432 k-points, spin-polarised): 21 s on 4 vCPUs (Intel Xeon).", "NumPy and SciPy, dipolar sum over the spin density: 4 s on 4 vCPUs (Intel Xeon).", "r²SCAN single point with force-theorem magnetic anisotropy, continued from the converged state (8 atoms, 432 k-points, 3,456-point k-mesh for the non-self-consistent bands, spin-polarised): 2.8 min on 4 vCPUs (Intel Xeon).", "Together these used 13 vCPU-minutes."]}}